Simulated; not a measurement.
{"compound": "Hf(C14H20NSi2)(NMe2)", "formula": "C16H26HfN2Si2", "g_per_mol": 481.1, "ligands_with_charges_guessed_from_their_bond_lengths": {"C14H20NSi2": "C[Si](C)([N-][Si](C)(C)[c-]1cccc1)[c-]1cccc1, bound by 10 C and 1 N in the start", "NMe2": "C[N-]C, bound by 1 N in the start"}, "crystal": "This packing is hypothetical. The start is the measured structure of Zr(C14H20NSi2)(NMe2) (at 223 K, Wang et al., 2008, doi:10.1021/om8004299; COD 4071855), with its Zr replaced by Hf. A real crystal of the compound, if there is one, may pack or join in another way, which would probably make it less volatile. As it's used here, it's in P2_1/c and is made of molecules, with 4 C16H26HfN2Si2 in a primitive cell.", "method": "Plane-wave PAW DFT in VASP 6.6.1, at 520 eV, without spin–orbit coupling. rev-vdW-DF2 relaxed the crystal, with its cell and in its starting symmetry unless a mode at Γ proved clearly unstable, and the free molecule. r²SCAN-D4, r²SCAN+rVV10 and, in all but the dearest crystals, PBE0-D4 are single points on those structures. The compound is taken to stay this crystal and to evaporate whole: melting, other crystal forms, the loss of a ligand and decomposition weren't calculated, so a value doesn't show that it can be sublimed. Each molecule is in a cube that keeps it over 9 Å from its images, with a dipole correction. The crystal's k-mesh is 2×2×1 for its energies, in a primitive cell of 8.3×8.7×26.8 Å, and repeats over at least 10.5 Å for its relaxation. PBE0's exact exchange is cut off at 7 Å in both phases. No larger or smaller molecule was tried in the vapour. Its vibrations weren't calculated, so it has no vapour pressure, and the crystal's stability is untested.", "known_errors": ["In a check against measurements, rev-vdW-DF2 met our marks for enthalpies and temperatures, but missed our mark for changes between like compounds. They're mostly halides, carbonyls, cyclopentadienyls and β-diketonates, with no amide or alkoxide. Some vibrations, single points and gases' shapes were redone after its first scores.", "On 69 measured crystals the enthalpy's mean error was 13% in rev-vdW-DF2, 13% in r²SCAN-D4, 19% in r²SCAN+rVV10 and 11% in PBE0-D4, with biases of +8%, +3%, +17% and +3%. Part of that is the measurements', as two of one compound differ by 13% on average, in the 39 that have several. In rev-vdW-DF2 the change between 92 like pairs was off by 14 kJ/mol (81% of its mean size), with the right sign in 40 of the 53 changes of 10 kJ/mol or more.", "On 29, the kelvins at which a measured pressure is reached were off by 8%, 12%, 8% and 12%, in that order of methods, and the pressures by a mean 1.0, 1.6, 1.0 and 1.7 powers of ten. For the 16 metal-organics, hypothetical packings included, log10 of the calculated pressure over the measured one averaged +1.2, +1.9, +0.1 and +2.4, and 9 M(acac)3's entropies of sublimation were 12 to 20% too high, which r²SCAN+rVV10's high enthalpies offset.", "Hypothetical packings were off by 24% in 25 enthalpies and 15% in 6 temperatures, in rev-vdW-DF2. The worst temperature, ZrBr4's, was off by -44%.", "A second DFT program, our DFT code, repeated 44 early crystals' static energies on the same structures. It differed by a mean 1.5% in r²SCAN+rVV10, but was always lower in rev-vdW-DF2: by 4 to 7% for compounds with carbon, and by up to 18% for halides.", "In small crystals, 680 eV (six tested) or finer grids (five) moved the static energies by 0.6% at most. Another 3 Å on the least vacuum and the mesh's least repeat (eleven) moved them by up to 0.3%, or 2% in SbI3. A larger cell for the vibrations moved six crystals' entropies by up to 1.6%, and their lowest optical modes by up to 7%, but in 39 whose first cell had forces of over 0.04 eV/Å it moved the entropy by up to 6%, and in 17 of those a low mode by 10 to 58%. ", "For a random 30 early molecules of over 35 atoms, a longer search of the gas's shapes, from another seed, gained at most 0.6 kJ/mol (0.3% of the static energy). "], "spin": {"net_unpaired_electrons": "0", "about": "No other spin of the crystal's own molecule was calculated."}, "sublimation": [{"change": "Hf(C14H20NSi2)(NMe2), crystal → Hf(C14H20NSi2)(NMe2), gas", "static_energy_kJ_per_mol": {"rev-vdW-DF2": 120.3, "r²SCAN-D4": 104.9, "r²SCAN+rVV10": 122.7, "PBE0-D4": 102.7, "range": "20.0 kJ/mol, 18% of their mean size"}, "enthalpy_at_298_K_kJ_per_mol_guessed_as_2RT_less": {"rev-vdW-DF2": 115.3, "r²SCAN-D4": 100.0, "r²SCAN+rVV10": 117.8, "PBE0-D4": 97.7, "range": "20.1 kJ/mol, 19% of their mean size"}}], "parts_of_the_first_static_energy_kJ_per_mol": {"parting_the_rigid_molecules_in_rev-vdW-DF2": 123.3, "their_relaxing_in_the_gas_in_rev-vdW-DF2": -3.0, "the_D4_term_of_r²SCAN-D4": 72.2, "the_D4_term_of_PBE0-D4": 114.6}, "in_rev-vdW-DF2": {"mean_bonds_Å": {"relaxed_crystal": {"Hf–N": 2.11, "Hf–C": 2.52}, "gas": {"Hf–N": 2.105, "Hf–C": 2.52}}, "crystal": {"density_g_per_cm3": 1.755, "short_contacts_between_molecules_Å": {"C···H": 2.68, "H···H": 2.11, "C···C": 3.51}, "space_group": "P2_1/c", "hall_symbol": "-P 2ybc", "cell_Å_and_degrees": [8.704, 26.846, 8.346, 90.0, 111.045, 90.0], "fractional_sites": "Hf 0.5838 0.1349 0.7848; Si 0.2518 0.0951 0.5445; Si 0.2779 0.1708 0.8552; N 0.6849 0.0732 0.9367; N 0.3285 0.1241 0.7421; C 0.8113 0.0376 0.9396; C 0.6320 0.0626 0.0805; C 0.2076 0.0275 0.5583; C 0.0686 0.1273 0.3860; C 0.1207 0.2163 0.7186; C 0.2081 0.1472 0.0292; C 0.7280 0.1057 0.5847; C 0.6705 0.1547 0.5308; C 0.7703 0.1923 0.0207; C 0.7164 0.2209 0.8670; C 0.5880 0.0749 0.5578; C 0.4965 0.1539 0.4741; C 0.6302 0.1808 0.0628; C 0.5431 0.2265 0.8145; C 0.4421 0.1042 0.4900; C 0.4865 0.2013 0.9347; H 0.9178 0.0390 0.0634; H 0.8599 0.0444 0.8370; H 0.7641 0.9986 0.9261; H 0.6051 0.0223 0.0839; H 0.5183 0.0827 0.0688; H 0.7276 0.0720 0.2069; H 0.3203 0.0071 0.6331; H 0.1182 0.0220 0.6226; H 0.1561 0.0105 0.4296; H 0.9609 0.1261 0.4260; H 0.0333 0.1092 0.2594; H 0.0960 0.1668 0.3707; H 0.1599 0.2333 0.6193; H 0.1006 0.2465 0.7987; H 0.0011 0.1981 0.6528; H 0.0910 0.1267 0.9716; H 0.1865 0.1781 0.1059; H 0.2978 0.1217 0.1181; H 0.8564 0.0940 0.6331; H 0.7449 0.1873 0.5305; H 0.8966 0.1814 0.0934; H 0.7943 0.2365 0.8024; H 0.5918 0.0357 0.5931; H 0.4176 0.1866 0.4306; H 0.6315 0.1586 0.1727; H 0.4662 0.2455 0.6976"}, "gas": {"Hf(C14H20NSi2)(NMe2)": {"search": "The learned potential OrbMol-v2 relaxed 24 shaken starts, with any groups turned, and no other isomer tried. DFT relaxed the shape that it has in the crystal's start, and the potential's lowest. They ended within 0.3 kJ/mol.", "ligand_atoms_at_bonding_distance": "Hf has 10 C and 2 N", "dipole_D": 0.99, "structure_Å": "Hf -0.016 -0.069 -0.648; Si -0.954 1.453 1.809; Si 1.268 -0.921 2.020; N -1.732 -1.178 -1.024; N -0.092 -0.008 1.482; C -1.996 -2.350 -0.203; C -2.714 -1.108 -2.088; C -2.746 1.147 2.268; C -0.133 2.573 3.072; C 2.533 0.078 2.984; C 0.813 -2.458 2.995; C -0.916 1.732 -2.229; C 0.418 2.107 -1.914; C 1.354 -1.841 -1.904; C 2.131 -0.653 -1.909; C -1.674 1.775 -1.027; C 0.479 2.352 -0.522; C 1.224 -2.265 -0.558; C 2.474 -0.351 -0.563; C -0.821 2.142 0.057; C 1.903 -1.343 0.299; H -1.378 -2.351 0.705; H -1.824 -3.305 -0.750; H -3.057 -2.357 0.129; H -2.675 -2.008 -2.741; H -2.559 -0.233 -2.732; H -3.749 -1.058 -1.683; H -3.223 0.486 1.527; H -2.816 0.651 3.250; H -3.320 2.085 2.320; H -0.093 2.092 4.063; H -0.702 3.511 3.175; H 0.897 2.830 2.781; H 2.863 0.967 2.423; H 3.423 -0.535 3.201; H 2.122 0.426 3.945; H 0.307 -2.182 3.935; H 1.710 -3.045 3.253; H 0.129 -3.112 2.433; H -1.288 1.499 -3.225; H 1.238 2.201 -2.623; H 0.937 -2.337 -2.779; H 2.436 -0.096 -2.793; H -2.720 1.493 -0.932; H 1.381 2.609 0.035; H 0.651 -3.129 -0.227; H 3.041 0.521 -0.237"}}}, "run_times": ["r²SCAN single point on a molecule, to choose its spin, in VASP (47 atoms): 67 s on 16 vCPUs (Intel Xeon).", "rev-vdW-DF2 relaxation of a crystal and its cell in VASP (188 atoms): 5,003 s on 16 vCPUs (AMD EPYC).", "single points on a crystal, up to r²SCAN+rVV10, in VASP (188 atoms): 1,279 s on 16 vCPUs (AMD EPYC).", "single points on a crystal, up to PBE0, in VASP (188 atoms): 5,279 s on 32 vCPUs (AMD EPYC).", "rev-vdW-DF2 single point on a molecule in its crystal's shape, in VASP (47 atoms): 107 s on 16 vCPUs (AMD EPYC).", "a search of a molecule's shapes, with the learned potential OrbMol-v2 (47 atoms): 155 s on 8 vCPUs (Intel Xeon).", "rev-vdW-DF2 relaxation of a molecule in VASP, 2 runs (47 atoms): 1,056 to 1,114 s each on 16 vCPUs (AMD EPYC, Intel Xeon).", "single points on a molecule, up to r²SCAN+rVV10, in VASP (47 atoms): 575 s on 16 vCPUs (AMD EPYC).", "single points on a molecule, up to PBE0, in VASP (47 atoms): 186 s on 16 vCPUs (AMD EPYC)."]}